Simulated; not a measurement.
{"formula": "Ag2SiTe3", "space_group": "Cc", "property": "band gap under pressure", "method": {"name": "r²SCAN+rVV10, from cells of slightly less and more volume with the shape and atoms relaxed, at 0 K", "program": "dft", "known_error": "In our tests of r²SCAN on nine mostly stiff crystals without moments, the gap's dE/d ln V was on average 1.0 eV from the measured one and its dE/dP 7 meV per GPa, though a soft crystal's error per GPa can be many times that."}, "notes": ["The slopes leave out spin–orbit coupling, which can change them.", "The remaining notes are on the crystal's structure and ground state.", "r²SCAN+rVV10 puts Cu's and Ag's filled d levels too high, so such a compound's gap is typically 0.6 to 1.1 eV too narrow, and can close.", "With spin–orbit coupling a gap in r²SCAN+rVV10 is usually too narrow, so it needn't be nearer the real one than the gap without."], "caution": "Some of these results are doubtful; see the notes after them.", "values": {"gap_slope_with_pressure_meV_per_GPa": null, "gap_slope_with_log_volume_eV": null, "least_direct_gap_slope_with_log_volume_eV": null, "hydrostatic_bulk_modulus_GPa": null}, "structure": {"cell": {"a": 7.431, "b": 13.48, "c": 7.399, "beta": 105.87}, "sites": [["Ag", "4a", 0, 0.0958, 0], ["Ag", "4a", 0.0325, 0.2654, 0.5385], ["Si", "4a", 0.0421, 0.42, 0.0421], ["Te", "4a", 0.3884, 0.4161, 0.1143], ["Te", "4a", 0.3988, 0.0695, 0.1777], ["Te", "4a", 0.4135, 0.2321, 0.6507]], "relaxed_in": "r²SCAN+rVV10", "starting_structure": "a guess, made by putting other elements into another crystal's structure, and relaxing or resizing it with learned potentials"}, "ground_state": {"method": "r²SCAN+rVV10", "program": "dft", "energy_above_hull_meV_per_atom": 21, "band_gap_eV": 0.71, "band_gap_with_spin_orbit_eV": 0.56, "magnetic_order": "none"}, "notes_on_the_results": {"notes": ["Under pressure the cell's shape doesn't follow smoothly, so the numbers that follow may be far off, and don't count as results. With 2% less and more volume (steps of 0.02 in ln V), and the shape and atoms relaxed, the pressure changes by +0.33 and −0.89 GPa, which is a bulk modulus of 30.5 GPa. Each 1% of volume changes a by 0.67%, b by 0.07% and c by 0.57%, and the angles too. The r²SCAN+rVV10 gap changes by +246 meV when squeezed and by −134 meV when stretched. Those make no single slope. The squeezed side alone gives a dE/d ln V of −12.29 eV and the stretched side −6.72, and neither counts as a result. The least direct gap changes by +246 meV when squeezed and by −134 meV when stretched. Those make no single slope. The squeezed side alone gives a dE/d ln V of −12.29 eV and the stretched side −6.72, and neither counts as a result.", "The remaining notes are on the crystal's structure and ground state.", "Another structure of this formula, one built by analogy with a form of Ag₂SiS₃, in space group P2_1/c, lies 6 meV per atom below the crystal."]}, "run_times": {"this_property": ["r²SCAN+rVV10 relaxation in a fixed cell, 9 runs (12 atoms, 5×5×5 k-mesh): from 36 s (3 steps) to 61 s (6 steps) on 16 vCPUs (AMD EPYC), summing to 7.6 min.", "r²SCAN+rVV10 single point with band energies, 3 runs (12 atoms, 80 k-points, bands at 43 k-points): 14 to 19 s each on 16 vCPUs (AMD EPYC), summing to 49 s.", "Together these used 2.2 vCPU-hours."]}}